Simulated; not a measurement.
{"formula": "CrN", "space_group": "P-6m2", "property": "surface energy and work function", "of": {"face": "(0 0 0 1)", "termination": "half a plane of N, with Cr at 1.30 Å beneath it as cut"}, "method": {"name": "r²SCAN on a slab", "program": "dft", "known_error": "In our r²SCAN tests on four faces of Fe and Ni, work functions were 0.25 to 1.0 eV too low, and Fe's mean surface energy matched measurement; other magnets' are untested."}, "notes": ["The slab was started in the crystal's magnetic order, and no other was tried at the face.", "The surface stress is rough: in our test on one face of a metal, it went from 0.8 to 1.9 N/m with the mesh and the thickness.", "The moments are sizes, for each element's outermost atoms, however deep those lie. Each is within a sphere whose radius is about 0.4 of its atom's shortest bond, so a change in that bond at the face changes the value by that alone.", "The cut leaves half of one plane on each side, and a face that ends in a whole plane can have very different values.", "The cut breaks 46.0 Cr–N (2.05 to 2.06 Å) and 15.3 Cr–Cr (2.60 Å) bonds per nm², for the two new faces together.", "The slab is bare and stoichiometric. A learned potential (PET-OMat) chose its cut and starting positions, from which r²SCAN relaxed it. A reconstruction may have been missed, and no other thickness was tried.", "The remaining notes are on the crystal's structure and ground state.", "r²SCAN can give a metal moments that are too large, or that the real one lacks, and can choose the wrong order."], "caution": "The crystal's structure or ground state is in some doubt; see the notes after the results.", "structure": {"cell": {"a": 2.745, "c": 2.6}, "sites": [["Cr", "1a", 0, 0, 0], ["N", "1d", "1/3", "2/3", 0.5]], "relaxed_in": "r²SCAN", "starting_structure": "a calculated one from the Alexandria database", "slab": {"atoms": 32, "thickness_A": 10.4, "surface_cell": {"a": 4.79, "b": 5.45, "gamma": 90.0}}}, "values": {"surface_energy_J_per_m2": 2.5, "work_function_eV": 6.0, "tensile_surface_stress_averaged_over_directions_N_per_m": 1.3, "outer_atoms_move_out_from_slab_middle_A": {"N": -0.24}, "moment_within_spheres_of_topmost_atoms_μB": {"Cr": 1.5}, "their_moment_within_spheres_in_the_crystal_μB": {"Cr": 1.79}}, "ground_state": {"method": "r²SCAN", "program": "dft", "energy_above_hull_meV_per_atom": 333, "magnetic_order": "antiferromagnetic"}, "notes_on_the_results": {"notes": ["The remaining notes are on the crystal's structure and ground state.", "The crystal lies 333 meV per atom above another structure of this formula, a measured one (COD 9016422) in space group Fm-3m.", "In its magnetic order, a distortion strains the crystal by up to 0.8% and shifts atoms by up to 0.05 Å, which is averaged out in the structure that is given."]}, "run_times": {"this_property": ["The learned potential PET-OMat, first guess at the structure, which DFT may not use (8 atoms): 11 s on 4 vCPUs (AMD EPYC).", "The learned potential PET-OMat, screening and relaxations of candidate slabs, 4 runs: from 43 s (at most 96 atoms, 1 face) to 2.1 min (at most 96 atoms, 9 faces) on 16 vCPUs (AMD EPYC), summing to 4.6 min.", "r²SCAN relaxation in a fixed cell, 3 runs (spin-polarised, cell with vacuum): from 43 s (24 atoms, 100 k-points, 6 steps) to 3.5 min (32 atoms, 56 k-points, 8 steps) on 16 vCPUs (AMD EPYC), summing to 6.3 min.", "r²SCAN single point, 6 runs (spin-polarised): from 16 s (8 atoms, 3,150 k-points) to 5.8 min (48 atoms, 90 k-points, cell with vacuum) on 16 vCPUs (AMD EPYC), summing to 10 min.", "Together these used 5.7 vCPU-hours.", "These runs were for 3 cuts of its faces together."]}}